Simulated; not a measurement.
{"formula": "Cu2MnSnS4", "space_group": "I-42m", "property": "electronic permittivity and Born charges", "method": {"name": "HSE06 perturbation theory, with the ions held, on the structure from r²SCAN, in its magnetic order and averaged over that order's domains", "program": "dft", "known_error": "In our tests of HSE06 on 15 magnetic insulators, beside four in which it gave no value or didn't finish, the electronic permittivity was typically 6% from the measured one, and no crystal's mean error was much over 10%, except in two compounds of Eu, whose values were 20 and 51% too high."}, "notes": ["The structure's stability wasn't tested in HSE06.", "The values leave out spin–orbit coupling.", "The remaining notes are on the crystal's structure and ground state.", "r²SCAN can choose the wrong magnetic order, or give one to a crystal that really has none."], "caution": "Some of these results are doubtful; see the notes after them.", "values": {"electronic_permittivity": null, "refractive_index": null, "principal_refractive_indices": null, "birefringence": null, "reflectance_below_the_gap": null, "electronic_polarisability_Å3_per_formula_unit": null, "electronic_permittivity_tensor": null, "born_charges_e": null}, "structure": {"cell": {"a": 5.485, "c": 10.806}, "sites": [["Cu", "4d", 0, 0.5, 0.25], ["Mn", "2a", 0, 0, 0], ["Sn", "2b", 0, 0, 0.5], ["S", "8i", 0.2482, 0.2482, 0.1349]], "relaxed_in": "r²SCAN", "starting_structure": "a calculated one from the Materials Project"}, "ground_state": {"method": "r²SCAN", "program": "dft", "energy_above_hull_meV_per_atom": 8, "magnetic_order": "antiferromagnetic"}, "notes_on_the_results": {"notes": ["The numbers that follow are only as calculated, and are too unsure to count as results. The response to a field didn't converge with the k-points of our usual mesh, and a run on a finer one gave no result.", "Electronic permittivity ε∞, with the ions held: 6.49 in the plane of a and b and 6.93 along c, with a mean of 6.64. Well below the gap and above the vibrations, the mean gives a refractive index of 2.576, and the birefringence is 0.085, with the higher index for a field along c.", "Born charges in e, as means over directions: Cu +0.78, Mn +1.99 (principal values +1.63, +2.16 and +2.16), Sn +3.17, S −1.68 (principal values −2.28, −1.58 and −1.18).", "Where the gap without exact exchange is narrow or closed, as it is here, HSE06's electronic permittivity can be far off.", "The remaining notes are on the crystal's structure and ground state.", "Without a U, the gap in r²SCAN of a compound with moments on an open d shell can be several times too narrow."]}, "run_times": {"this_property": ["HSE06 single point (16 atoms, 30 k-points, spin-polarised): 55 s on 16 vCPUs (AMD EPYC).", "HSE06 DFPT permittivity and Born charges with their ground state (16 atoms, 30 k-points, spin-polarised): 30 min on 32 vCPUs (AMD EPYC).", "PBEsol+U single point, 4 runs (16 atoms, spin-polarised): from 9 s (30 k-points) to 12 s (25 k-points, light settings) on 4 vCPUs (AMD EPYC), summing to 42 s.", "PBEsol+U single point (16 atoms, 120 k-points, spin-polarised): 11 s on 16 vCPUs (AMD EPYC).", "PBEsol+U search for the lowest filling of the orbitals, 2 runs (16 atoms, 15 k-points, spin-polarised, light settings): 11 to 17 s each on 4 vCPUs (AMD EPYC).", "PBEsol+U single point with band energies, 4 runs (16 atoms, 120 k-points, spin-polarised): from 10 s (bands at 1 k-point) to 46 s (bands at 141 k-points) on 16 vCPUs (AMD EPYC), summing to 83 s.", "HSE06 DFPT permittivity and Born charges with their ground state, unfinished (16 atoms, 120 k-points, spin-polarised): 10 h on 32 vCPUs (AMD EPYC).", "Together these used 340 vCPU-hours."]}}